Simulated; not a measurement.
{"formula": "MgAl2O4", "space_group": "Fd-3m", "property": "a dopant's or impurity's charge states, levels and formation energy", "of": {"defect": "Gd on Al's site"}, "series": ["Guests on Al's site in MgAl2O4 (Fd-3m)", "Gd on Al's site in different crystals"], "results": {"r²SCAN": {"method": {"name": "r²SCAN supercell at one k-point, searched from several starting structures in PBEsol, corrected for its size, and set against HSE06's band edges, with the energies of the states that are stable or nearly so from a larger supercell of 182 atoms, with the 4f electrons of Gd held in the core, as many as Gd³⁺ has", "program": "VASP 6.6.1 for the supercells and the alignment of the band edges, and our DFT code for the host's permittivities, gap in HSE06 and competing phases, with our own scripts for the search, the relaxations and the size correction", "known_error": "As it's run here, against 16 measured levels of s and p elements on a site (12 in Si or Ge), this method was 0.09 eV off on average, or 7% of the gap (34% at worst), where guessing mid-gap is 31% off. That passed our mark. It gave no value for 2 more. The tests of the method as it's run here weren't blind: the calculation, and our rules for which values count, were refined after results on those cases had been seen, though nothing was fitted to them. Any level at which the 4f shell of Gd gains or loses an electron is missing, and so is any charge that needs one. Localised holes have come out as much as 0.8 eV too deep, which for Zn in Ga₂O₃ was 108% of the measured depth. Formation energies were checked only for 8 interstitial 3d metals in Si, and were 0.43 eV (16%) from measured ones on average, and mostly too low.", "formation_energies": "They are VASP's, all raised by 0.34 eV, which is our DFT code's difference from it on single points at a charge of 0, each with its own elements. That is because VASP's PAW files here are lighter. The codes' difference can change with the guest's valence and bonds, so at another charge most of that shift may not apply."}, "values": {"host_band_gap_in_HSE06_eV": 7.18, "stable_charges": [1, 0], "transition_levels": [{"charges": "+1/0", "rests_on": "the carrier's orbital in the distorted cell without it, which avoids self-interaction", "above_valence_band_eV": 0.85, "below_conduction_band_eV": 6.33, "kind": "hole localised at the defect"}], "formation_energy_with_fermi_level_at_valence_band_top_eV": {"+1": 2.0, "0": 2.86, "-1": 10.2, "-2": 17.97}, "formation_energy_with_fermi_level_in_mid_gap_eV": 2.86, "growth_for_these_energies": {"favours_the_defect": "most", "chemical_potentials_from_elements_at_0_K_eV": {"Gd": -1.38, "Al": -0.2}, "in_equilibrium_with": ["solid MgO from the Materials Project", "solid GdAlO₃ from the Materials Project"]}, "unpaired_electrons_outside_4f_shells": {"+1": 1, "0": 0}, "capture_of_a_carrier": {"charge_before": 1, "captures": "electron", "zero_phonon_line_eV": 6.33, "relaxation_energy_eV": 0.93, "mean_phonon_energy_meV": 74, "huang_rhys_factor": 12.6, "classical_barrier_to_nonradiative_capture_eV": 7.82, "emission_peak_if_radiative_eV": 5.4, "emission_width_at_300_K_eV": 0.65}}, "bader_charges": {"method": "Bader's partition of r²SCAN's density in our DFT code, on VASP's structures and spins, in units of e. They are usually much smaller than formal charges.", "by_the_cell's_charge": {"0": {"guest": 2.12, "atom_that_it_replaces": 2.59, "nearest_neighbours": [{"element": "O", "count": 6, "mean_charge": -1.66, "in_the_perfect_crystal": -1.73}]}}}, "second_code": {"method": "Our DFT code repeated the stable states in r²SCAN as single points on VASP's structures and spins, with its own PAW files and its own energies of the elements. It then searched each for a lower electronic state, with the spin free and the atoms held. The structures, the band edges, any change in a larger supercell and any hydrogen-like estimate are taken from the first calculation, so those aren't checked. For a localised carrier only the closed shell at its structure was repeated, since its energy is taken from that.", "levels_above_valence_band": {"(+1/0)": {"VASP_eV": 0.85, "dft_eV": 0.85, "difference_as_percent_of_the_gap": 0.0}}, "formation_energy_from_the_elements_in_mid_gap": {"VASP_eV": 1.34, "dft_eV": 1.68, "difference_as_percent": 25.2}, "search_by_charge": {"0": "It found no state more than 0.05 eV lower."}}}, "HSE06": {"method": {"name": "HSE06 supercell at one k-point, with the atoms relaxed from where r²SCAN left them after a search in PBEsol, and corrected for its size, with r²SCAN's changes of energy in a larger supercell of 182 atoms, with the 4f electrons of Gd held in the core, as many as Gd³⁺ has", "program": "Our DFT code, after the semilocal runs in VASP 6.6.1, with our own scripts for the search, the relaxations and the size correction", "known_error": "As it's run here, against 18 measured levels of s and p elements on a site (13 in Si or Ge), this method was 0.08 eV off on average, or 9% of the gap (36% at worst), and mostly too high, where guessing mid-gap is 32% off. That passed our mark. The tests of the method as it's run here weren't blind: the calculation, and our rules for which values count, were refined after results on those cases had been seen, though nothing was fitted to them. Any level at which the 4f shell of Gd gains or loses an electron is missing, and so is any charge that needs one. It usually binds a localised hole less deeply than the study in r²SCAN does."}, "values": {"stable_charges": null, "transition_levels": null}, "second_code": {"method": "For a random sample, VASP repeated this study in HSE06 with its own PAW files, from the same structures of r²SCAN's, which it relaxed. It shares the host's gap, the step from the supercell's k-point to the valence-band top, the permittivity and r²SCAN's changes in a larger supercell. It tried only the spins that r²SCAN had, and made no search for a lower state."}}, "DD-RSH-CAM": {"method": {"name": "DD-RSH-CAM supercell at one k-point, with the atoms relaxed from where r²SCAN left them after a search in PBEsol, and corrected for its size, with r²SCAN's changes of energy in a larger supercell of 182 atoms, with the 4f electrons of Gd held in the core, as many as Gd³⁺ has", "program": "Our DFT code, after the semilocal runs in VASP 6.6.1, with our own scripts for the search, the relaxations and the size correction", "known_error": "As it's run here, against 16 measured levels of s and p elements on a site (13 in Si or Ge), this method was 0.10 eV off on average, or 10% of the gap (42% at worst), and mostly too high, where guessing mid-gap is 31% off. That passed our mark. It gave no value for 2 more. The tests of the method as it's run here weren't blind: the calculation, and our rules for which values count, were refined after results on those cases had been seen, though nothing was fitted to them. Any level at which the 4f shell of Gd gains or loses an electron is missing, and so is any charge that needs one. Localised holes have come out over 1 eV too deep, which for Li in MgO is over 150% of the measured depth."}, "values": {"host_band_gap_eV": 9.23, "stable_charges": [1, 0, -1, -2], "further_charges_may_be_stable": true, "transition_levels": [{"charges": "+1/0", "above_valence_band_eV": 1.53, "below_conduction_band_eV": 7.71}, {"charges": "0/-1", "above_valence_band_eV": 8.67, "below_conduction_band_eV": 0.56}, {"charges": "-1/-2", "above_valence_band_eV": 9.04, "below_conduction_band_eV": 0.19}], "capture_of_a_carrier": {"charge_before": 1, "captures": "electron", "zero_phonon_line_eV": 7.71, "relaxation_energy_eV": 1.45, "mean_phonon_energy_meV": 72, "huang_rhys_factor": 20.0, "classical_barrier_to_nonradiative_capture_eV": 6.78, "emission_peak_if_radiative_eV": 6.26, "emission_width_at_300_K_eV": 0.81}}, "second_code": {"method": "For a random sample, VASP repeated this study in DD-RSH-CAM with its own PAW files, from the same structures of r²SCAN's, which it relaxed. It shares the host's gap, the step from the supercell's k-point to the valence-band top, the permittivity and r²SCAN's changes in a larger supercell. It tried only the spins that r²SCAN had, and made no search for a lower state."}}}, "agreement": "The functionals r²SCAN and DD-RSH-CAM agree that this defect can turn positive (a donor level), but not on whether it can also turn negative (an acceptor level): in r²SCAN it is stable at a charge of +1 and 0; in DD-RSH-CAM at +1, 0, −1 and −2. A level counts here however deep it is, and needn't dope the crystal. Further charges may be stable in DD-RSH-CAM. The defect has no settled list of charges in HSE06. The one level that can be compared is (+1/0): r²SCAN and DD-RSH-CAM put it 12% and 17% of the way up their gaps, and differ by 5% of the gap. Levels that aren't settled in HSE06 are left out of this comparison, and may differ more. These results aren't independent: the hybrids start from r²SCAN's structures and spins, or from each other's, and try no other charge, and r²SCAN takes HSE06's band edges. At a charge of −2 their spins differ, with a net moment of 2 μB in r²SCAN, 0 μB in HSE06 and 0 μB in DD-RSH-CAM.", "formation_energy_from_the_elements_in_mid_gap": {"about": "The guest comes from its element at 0 K, and any atom that it replaces returns to its own, so no compound limits their chemical potentials. The Fermi level is in the middle of HSE06's gap, and each method has its own lowest charge there. The elements have r²SCAN's structures and magnetic orders in each method, but for weak moments and moves worth under 0.05 eV, and any change that r²SCAN found in a larger supercell is added in each. Unless it's noted otherwise, the r²SCAN and rev-vdW-DF2 values are VASP's, shifted by our DFT code's difference from it on single points in r²SCAN. The HSE06 value comes from the same code and supercells as its levels, with no dispersion forces. The rev-vdW-DF2 value comes from single points in VASP on r²SCAN's structures and spins, at each charge within 0.5 eV of the lowest in r²SCAN. HSE06's and rev-vdW-DF2's formation energies haven't been checked against measurements. The shift of VASP's values is 0.34 eV upwards. The 4f electrons of Gd are held in the core, in the metal too, which may move all these values alike by some tenths of an eV.", "r²SCAN": {"program": "VASP, shifted towards our DFT code", "charge": 0, "energy_eV": 1.68}, "HSE06": {"no_value": "It isn't settled in this method."}, "rev-vdW-DF2": {"program": "VASP, shifted towards our DFT code", "charge": 0, "energy_eV": 1.88}, "agreement": {"on_the_sign": "they agree", "spread_eV": 0.2, "spread_as_percent_of_the_mean_size": 11}}, "explaining_quantities": {"about": "These are for the first supercell, and the charges that came out stable, except those whose energy is only an estimate. Each functional relaxes from the last one's structure, and stops once it's predicted to gain under 8 meV more (16 in r²SCAN, after its first step), so distances may be a few hundredths of an Å off its own minimum, or still the last one's. One k-point can split bonds that should be equal, by as much as 6% for a soft centre in a narrow gap, and so a splitting of that size doesn't show a real distortion. A guest's move off its site may be false too. Orbitals are Kohn–Sham ones at the supercell's one k-point, which misses the band edges, and count from that functional's own valence-band top with no correction for the cell's charge, so they aren't transition levels. The nearest atoms needn't all be bonded.", "host_band_edges_on_r²SCAN's_structure_with_the_mean_potentials_aligned": {"r²SCAN": {"valence_band_top_eV": 0.0, "conduction_band_bottom_eV": 6.2}, "HSE06": {"valence_band_top_eV": -0.86, "conduction_band_bottom_eV": 6.32}}, "host_static_permittivity_in_r²SCAN_principal_values": [8.0, 8.0, 8.0], "r²SCAN": {"moments_and_shares": "within VASP's atomic spheres", "nearest_atoms_of_the_replaced_atom_Å": {"O": [1.92, 1.92, 1.92, 1.92, 1.92, 1.92]}, "by_charge": {"+1": {"nearest_atoms_Å": {"O": [2.14, 2.19, 2.19, 2.2, 2.2, 2.22]}, "guest_off_its_site_Å": 0.02, "largest_move_of_a_host_atom_Å": 0.32, "percent_of_the_trapped_carrier_on_the_guest": 13}, "0": {"nearest_atoms_Å": {"O": [2.21, 2.21, 2.21, 2.21, 2.22, 2.22]}, "guest_off_its_site_Å": 0.0, "largest_move_of_a_host_atom_Å": 0.32, "the_cell's_moment_μB": 0, "highest_filled_orbital": {"eV": 0.08, "percent_on_the_guest": 7}, "lowest_empty_orbital": {"eV": 6.57, "percent_on_the_guest": 41}}}}, "HSE06": {"moments_and_shares": "Hirshfeld's and Voronoi's, in our DFT code", "nearest_atoms_of_the_replaced_atom_Å": {"O": [1.92, 1.92, 1.92, 1.92, 1.92, 1.92]}, "by_charge": {"0": {"is_settled": false, "nearest_atoms_Å": {"O": [2.2, 2.2, 2.2, 2.2, 2.2, 2.21]}, "guest_off_its_site_Å": 0.01, "largest_move_of_a_host_atom_Å": 0.31, "the_cell's_moment_μB": 0, "highest_filled_orbital": {"eV": 0.1, "percent_on_the_guest": 2}, "lowest_empty_orbital": {"eV": 7.65, "percent_on_the_guest": 15}}}}, "DD-RSH-CAM": {"moments_and_shares": "Hirshfeld's and Voronoi's, in our DFT code", "nearest_atoms_of_the_replaced_atom_Å": {"O": [1.91, 1.91, 1.91, 1.91, 1.91, 1.91]}, "by_charge": {"+2": {"is_settled": false, "nearest_atoms_Å": {"O": [2.11, 2.12, 2.21, 2.22, 2.22, 2.23]}, "guest_off_its_site_Å": 0.4, "largest_move_of_a_host_atom_Å": 0.84, "the_cell's_moment_μB": 0, "highest_filled_orbital": {"eV": -0.16, "percent_on_the_guest": 1}, "lowest_empty_orbital": {"eV": 8.41, "percent_on_the_guest": 1}}, "+1": {"nearest_atoms_Å": {"O": [2.12, 2.2, 2.2, 2.21, 2.21, 2.31]}, "guest_off_its_site_Å": 0.04, "largest_move_of_a_host_atom_Å": 0.36, "the_cell's_moment_μB": 1, "moment_on_the_guest_μB": 0.04, "highest_filled_orbital": {"eV": -0.13, "percent_on_the_guest": 1}, "lowest_empty_orbital": {"eV": 4.09, "percent_on_the_guest": 6}}, "0": {"nearest_atoms_Å": {"O": [2.21, 2.21, 2.22, 2.22, 2.22, 2.22]}, "guest_off_its_site_Å": 0.01, "largest_move_of_a_host_atom_Å": 0.32, "the_cell's_moment_μB": 0, "highest_filled_orbital": {"eV": 0.08, "percent_on_the_guest": 2}, "lowest_empty_orbital": {"eV": 9.74, "percent_on_the_guest": 15}}, "-1": {"nearest_atoms_Å": {"O": [2.23, 2.24, 2.26, 2.27, 2.3, 2.31]}, "guest_off_its_site_Å": 0.01, "largest_move_of_a_host_atom_Å": 0.44, "the_cell's_moment_μB": 1, "moment_on_the_guest_μB": 0.39, "highest_filled_orbital": {"eV": 7.21, "percent_on_the_guest": 32}, "lowest_empty_orbital": {"eV": 9.74, "percent_on_the_guest": 14}}, "-2": {"nearest_atoms_Å": {"O": [2.26, 2.26, 2.3, 2.3, 2.36, 2.38]}, "guest_off_its_site_Å": 0.25, "largest_move_of_a_host_atom_Å": 0.67, "the_cell's_moment_μB": 0, "highest_filled_orbital": {"eV": 6.8, "percent_on_the_guest": 26}, "lowest_empty_orbital": {"eV": 10.15, "percent_on_the_guest": 14}}}}}, "structure": {"host": {"relaxed_in": "r²SCAN", "relaxed_by": "our DFT code", "origin_choice": 2, "cell": {"a": 8.085}, "sites": [["Mg", "8a", 0.125, 0.125, 0.125], ["Al", "16d", 0.5, 0.5, 0.5], ["O", "32e", 0.2636, 0.2636, 0.2636]], "starting_structure": "a measured one from the Crystallography Open Database"}, "defect_in_r²SCAN": {"supercell_vectors_Å": [[-8.085, -4.042, 4.042], [-4.042, 4.042, 8.085], [-4.042, 8.085, -4.042]], "the_16_nearest_atoms_from_the_guest_by_charge_Å": {"+1": [["O", 2.13, 0.17, 0.17], ["O", 0.2, 0.19, 2.17], ["O", 0.2, 2.17, 0.19], ["O", -0.2, -0.21, -2.18], ["O", -0.2, -2.18, -0.21], ["O", -2.2, -0.2, -0.2], ["Al", 2.09, 0.04, 2.12], ["Al", 0.07, 2.1, 2.11], ["Al", 2.1, 2.12, 0.04], ["Al", -0.04, -2.12, -2.13], ["Al", -2.06, -0.08, -2.19], ["Al", -2.07, -2.2, -0.07], ["O", 1.98, 1.95, 1.95], ["Mg", -1.01, 3.07, -1.04], ["Mg", -1.0, -1.05, 3.07], ["Mg", 1.02, 1.02, -3.08]], "0": [["O", 2.19, 0.21, 0.2], ["O", -0.21, -0.21, -2.19], ["O", -2.19, -0.2, -0.21], ["O", 0.2, 0.21, 2.19], ["O", 0.21, 2.2, 0.21], ["O", -0.21, -2.2, -0.21], ["Al", 2.1, 0.07, 2.1], ["Al", -2.1, -0.06, -2.1], ["Al", 2.11, 2.11, 0.06], ["Al", -2.12, -2.1, -0.06], ["Al", 0.06, 2.11, 2.11], ["Al", -0.06, -2.1, -2.12], ["Mg", 3.07, -1.02, -1.01], ["Mg", -1.01, -1.02, 3.07], ["Mg", 1.01, 1.03, -3.07], ["Mg", 1.02, -3.07, 1.02]]}}}, "notes": {"on all the methods": ["Charges from +2 to −2 were calculated, in a supercell of 84 atoms whose images lie 9.9 Å apart. There, at one mean-value k-point, away from Γ, VASP relaxed 32 defect structures with PBEsol, and then, with r²SCAN, the best at each charge that the defect held. A relaxation stops, often at its first step in the second functional, once it is predicted to gain under 4 meV more in the first or 8 meV in the second (16 after its first step), and that gain is counted. One that runs out of steps may have up to 50 meV left. The size correction (after Kumagai and Oba) uses a static permittivity of 8.0. Of the structures in PBEsol, 8 began from random distortions, at charges of 0 and −1. Where PBEsol left other forms near the best there, the lowest few were relaxed in r²SCAN too. Last, five in PBEsol began from the best structure of a nearby charge. That stage found no clearly lower state that is counted.", "An electron that might trap itself beside it wasn't sought.", "Every value leaves out spin–orbit coupling, which in r²SCAN hardly changes the host's gap.", "The host was relaxed with its symmetry kept. On a coarser k-mesh that both codes took, VASP's gap with the supercell's PAW files differs from our DFT code's in HSE06 by −0.018 eV (−0.3%), and in DD-RSH-CAM by −0.079 eV (−0.9%). The conduction-band bottom is set by our DFT code's gap, so depths below it from VASP's cells would change by as much against VASP's own.", "DD-RSH-CAM's share of exact exchange comes from the electronic permittivity in r²SCAN, and wasn't made self-consistent. Fitted to the screening in the random-phase approximation on r²SCAN's bands, its inverse range is 1.50 Å⁻¹.", "The search can still miss a lower structure. In 91 settled defects of a random sample, twelve further random starting structures at each charge that they held lowered the least energy at some Fermi level by over 0.1 eV in 11, in r²SCAN's first supercell. The median of those falls was 0.4 eV (17% of the gap), and the largest 1.9 eV. Counting unstable charges too, 27 of 424 states fell by over 0.1 eV. This record's values include no such further random structures.", "To scale any error here, 0.1 eV is 1.4% of this crystal's gap in HSE06. The tests and other runs of ours that the methods' notes cite mostly used earlier builds of the programs."], "on r²SCAN": ["Aligned by the mean electrostatic potential, HSE06's valence-band top lies 0.86 eV below r²SCAN's, and its conduction-band bottom 0.11 eV above r²SCAN's, whose gap is 6.20 eV with the supercell's settings. Unless it is said below, a deep level stays put while those edges move, so its depth changes by that edge's shift.", "With r²SCAN, VASP also relaxed the states that are stable or nearly so in a larger supercell, of 182 atoms whose images lie 12.8 Å apart, and corrected them likewise. That changed their energies by −0.14 eV at +1 with the hole trapped, −0.15 eV at 0 and −0.26 eV at −1. The results include those changes, while the structures and the relaxation that follows a capture are the first cell's. Any other charge takes the change of the nearest one that was repeated without a trapped carrier. Counting from the valence-band top, the first cell alone gave (+1/0) at 0.87 eV. A still larger cell might move the formation energy by up to as much again, either way.", "At the level (+1/0) the hole is localised on a single O (one with 2 Al, 1 Gd and 1 Mg neighbours). Its energy is taken from the orbital that it empties, in the distorted cell with that orbital filled, since r²SCAN would spread it out, and moves with the valence-band top from r²SCAN to HSE06. No negative state was found to be stable in the gap (though the crossing (0/−1) lies only 0.16 eV inside the conduction band).", "At a charge of 0, it has 6 O at 2.21 Å, where Al had 6 O at 1.92 Å. At a charge of +1 the defect has the localised hole. 51% of its orbital is on one O, with 22% in all on two more O and 13% on one Gd, up to 4.4 Å away. The first O's 2 bonds to Al, of 1.90 Å, lengthen by 0.09 Å, its bond to Mg, of 1.94 Å, lengthens by 0.08 Å, and its bond to Gd, of 2.21 Å, lengthens by 0.01 Å.", "At a charge of +1 the defect can capture an electron from the conduction-band bottom, which frees 6.33 eV. The atoms then move, by 1.2 amu^½ Å in mass-weighted distance, and give 0.93 eV to phonons, so the emission peaks at 5.40 eV. Of that relaxation, 0.44 eV is the correction for the cell's size, mostly for the ions' polarisation beyond it. The motion and its forces are only those within the cell. By the forces that set off that motion, the phonons' mean energy is 74 meV, and so the Huang–Rhys factor is 13. That makes the band 0.62 eV wide at half its height in the cold, and 0.65 eV at 300 K. The two states' parabolas cross 7.8 eV up, which is the classical barrier to capture without light. Any error in HSE06's gap passes into these energies. Stiff modes rule the phonons' mean energy, so the Huang–Rhys factor is a lower bound. This isn't the light of a transition within Gd's own d or f shells, which wasn't calculated. In our tests of an earlier version of this method in GaN, emission peaks were 0.15 to 0.9 eV too low, or 4 to 26% of its gap.", "The 4f electrons of Gd are held in the core, so any band edge, level or trapping that they would bring is left out.", "By this method a hole also traps itself in the perfect crystal, by 0.67 eV, so no more than the rest of its depth binds it to the defect.", "With the Fermi level at the valence-band top, the formation energy is 3.46 eV at a charge of +2. By these runs that charge is never stable, and in a larger cell the defect may not keep it.", "O₂ is taken as no richer than at 1000 K and 1 bar, and all else is at 0 K.", "The supercell's shape and volume were held, and the strain around this Gd reaches its images, so the formation energies may be too high or too low.", "HSE06 often makes so wide a gap too narrow, by a few tenths of an eV or, in the widest, by over 2 eV, so levels may lie further from one edge or both than is given, and one just inside the true gap may be missed. The edges' error also passes into the formation energies of charged states, and of those with a shallow or localised carrier.", "The chemical potentials rest on energies at 0 K in r²SCAN, by our DFT code, of the elements, the host and any competing phases, each relaxed within its symmetry and searched for lower magnetic states in small cells. Those phases were picked from lists of known and predicted crystals by earlier calculations and learned potentials' estimates, so one may have been missed. Unmeasured cells that seem to be only the host with a little of the guest weren't counted.", "The formation energy depends only on the difference between the two chemical potentials, and other pairs may give the same.", "In our DFT code's runs too the 4f electrons of Gd were held in the core, which can put a potential that is counted from the metal some tenths of an eV off.", "Only the nearest neighbours are listed, so longer bonds may be left out."], "on HSE06": ["Our DFT code then relaxed the perfect cell and six of the defect's structures in HSE06, on the same lattice. The perfect cell's atoms hardly moved. The valence-band top and the gap of 7.18 eV are HSE06's by our DFT code for the crystal's own cell, whose atoms were relaxed likewise, but on a k-mesh and with its symmetry kept. That hardly changed the gap.", "At each structure's end our DFT code searched for a lower electronic state, with the net spin free. The atoms were held in that search, so it can miss a state that is lower only once they have moved. At a charge of −2 the state that counts is that search's, with opposed moments and no net spin, and lies 0.07 eV below the state with two unpaired electrons from which the search began, which is part of its gain on relaxing.", "With r²SCAN, VASP also relaxed the states that are stable or nearly so in a larger supercell, of 182 atoms whose images lie 12.8 Å apart, and corrected them likewise. That changed their energies by −0.14 eV at +1, −0.15 eV at 0 and −0.26 eV at −1. HSE06 wasn't run in that cell, and its energies at those charges are given the same changes. Any other charge takes the change of the nearest one that was repeated without a trapped carrier. Where its own hole is spread and not trapped, that state takes the change of the one without it.", "Its levels in HSE06 aren't settled, since the study in r²SCAN, with self-interaction taken out, traps a hole on it, and the hybrid binds it less than that study does, and by under 0.6 eV if at all, starting from a structure from that study.", "Counting from the valence-band top, the study from r²SCAN's energies, in the same gap, has (+1/0) at 0.85 eV. That study's energy at a charge of +1 isn't plain r²SCAN's, whose self-interaction tends to spread a carrier. The trapped hole's energy is taken from its orbital, as calculated in the same structure without that carrier.", "These further numbers aren't settled. By HSE06's own states, at +2, +1, 0, −1 and −2, (+1/0) lies 0.12 eV above the valence-band top."], "on DD-RSH-CAM": ["Our DFT code then relaxed the perfect cell and seven of the defect's structures in DD-RSH-CAM, on the same lattice. The perfect cell's atoms moved by up to 0.01 Å, which gained 0.05 eV, and the defect's structures were given the same moves beforehand. The valence-band top and the gap of 9.24 eV are DD-RSH-CAM's by our DFT code for the crystal's own cell, whose atoms were relaxed likewise, but on a k-mesh and with its symmetry kept. That narrowed the gap by 0.02 eV. DD-RSH-CAM's share of exact exchange falls from 100% at short range to 34% at long range, which is the inverse of the crystal's electronic permittivity, and is half way between at 0.3 Å.", "At a charge of +2, some of the holes are in a bond between the host's own O atoms. In DD-RSH-CAM the lowest such bond that we found in the perfect crystal, calculated likewise, has its own level (+2/0) 1.51 eV above the valence-band top. The defect's state in DD-RSH-CAM lies 0.62 eV higher than it would with such holes in such bonds far away (by that bond's energy in the first supercell), so they are taken as the host's, and that method counts no charge from +2 up. Whether a charge more positive than +1 is stable isn't known.", "At each structure's end our DFT code searched for a lower electronic state, with the net spin free. The atoms were held in that search, so it can miss a state that is lower only once they have moved. At a charge of −2 the state that counts is that search's, with opposed moments and no net spin, and lies 0.06 eV below the state with two unpaired electrons from which the search began, which is part of its gain on relaxing.", "With r²SCAN, VASP also relaxed the states that are stable or nearly so in a larger supercell, of 182 atoms whose images lie 12.8 Å apart, and corrected them likewise. That changed their energies by −0.14 eV at +1, −0.15 eV at 0 and −0.26 eV at −1. DD-RSH-CAM wasn't run in that cell, and its energies at those charges are given the same changes. Any other charge takes the change of the nearest one that was repeated without a trapped carrier. Where its own hole is spread and not trapped, that state takes the change of the one without it.", "As the Fermi level rises through the gap, the defect's charge seems to go from +2 to +1, then 0, then −1, then −2. (+2/+1) isn't settled, and came out 0.87 eV above the valence-band top and 8.36 eV below the conduction-band bottom. (+1/0) lies 1.53 eV above the valence-band top and 7.71 eV below the conduction-band bottom. (0/−1) lies 8.67 eV above the valence-band top and 0.56 eV below the conduction-band bottom. (−1/−2) lies 9.04 eV above the valence-band top and 0.19 eV below the conduction-band bottom.", "Counting from the valence-band top, the study from r²SCAN's energies, in HSE06's gap of 7.2 eV, has (+1/0) at 0.85 eV. That puts (+1/0) 6.33 eV below HSE06's conduction-band bottom. That study's energy at a charge of +1 isn't plain r²SCAN's, whose self-interaction tends to spread a carrier. The trapped hole's energy is taken from its orbital, as calculated in the same structure without that carrier.", "At a charge of 0, it has 6 O at 2.22 Å, where Al had 6 O at 1.91 Å. At a charge of +1, with one unpaired electron and 79% of the atoms' spin on one O, it has 6 O at 2.12 to 2.31 Å, where Al had 6 O at 1.91 Å. At a charge of −1, with one unpaired electron and 39% of the atoms' spin on one Gd, it has 6 O at 2.23 to 2.31 Å, where Al had 6 O at 1.91 Å. At a charge of +2, it has 6 O at 2.11 to 2.23 Å, where Al had 6 O at 1.91 Å, and lies 0.4 Å off the site, and 2 O atoms have moved 0.8 Å off their sites, and two O have formed a bond of 1.45 Å. At a charge of −2, it has 6 O at 2.26 to 2.38 Å, where Al had 6 O at 1.91 Å.", "The defect's own relaxation in DD-RSH-CAM gained 0.10 eV at +2, 0.14 eV at +1, 0.01 eV at 0, 0.04 eV at −1 and 0.09 eV at −2. With self-interaction taken out, the study in r²SCAN traps a hole 0.85 eV from the valence-band top, at a charge of +1. Methods can differ by half an eV or more on such a carrier, even on one structure.", "At a charge of +1 the defect can capture an electron from the conduction-band bottom, which frees 7.71 eV. The atoms then move, by 1.6 amu^½ Å in mass-weighted distance, and give 1.45 eV to phonons, so the emission peaks at 6.26 eV. Of that relaxation, 0.45 eV is the correction for the cell's size, mostly for the ions' polarisation beyond it. The motion and its forces are only those within the cell. By the forces that set off that motion, the phonons' mean energy is 72 meV, and so the Huang–Rhys factor is 20. That makes the band 0.76 eV wide at half its height in the cold, and 0.81 eV at 300 K. The two states' parabolas cross 6.8 eV up, which is the classical barrier to capture without light. Any error in DD-RSH-CAM's gap passes into these energies. Stiff modes rule the phonons' mean energy, so the Huang–Rhys factor is a lower bound. This isn't the light of a transition within Gd's own d or f shells, which wasn't calculated. This hybrid's light, as it's calculated here, wasn't checked against measurement.", "The 4f electrons of Gd are held in the core, so any band edge, level or trapping that they would bring is left out. That near the conduction-band bottom, and at so high a charge, (−1/−2) may not lie in the gap at all, given the error of the correction for the cell's size.", "In our tests on oxides of Zn, Cd or main-group metals, DD-RSH-CAM's gap was usually wider than the measured one, in nine of them by 0.7 eV on average. So this gap may be too wide, and levels may lie nearer one edge or both than is given.", "The search can miss holes that are trapped on separate anions, and the hybrid was given a further start for them only where its notes say so, on one choice of atoms. So a state with several holes may lie lower than any here, by some tenths of an eV or more, which would move or add levels on the valence band's side.", "This Gd has its usual valence at a charge of 0, so at −2 the last electrons may be trapped on the host's atoms beside it.", "This Gd has no valence electron left to give once the defect's charge is 0, so at +2 the further holes are on the host's atoms.", "Only the nearest neighbours are listed, so longer bonds may be left out."]}, "run_times": ["HSE06 single point, with a search for lower states, in our DFT code (84 atoms): 163 s on 8 vCPUs (AMD EPYC).", "HSE06 relaxation, with a search for lower states, in our DFT code, 7 runs (84 atoms): 75 to 1,920 s each on 8 vCPUs (AMD EPYC, Intel Xeon).", "HSE06 band edges of the host in our DFT code (14 atoms): 12 s on 16 vCPUs (AMD EPYC).", "HSE06 relaxation of the host's own cell in our DFT code (14 atoms): 20 s on 8 vCPUs (AMD EPYC).", "HSE06 band edges of the host in our DFT code (14 atoms): 80 s on 8 vCPUs (Intel Xeon).", "DD-RSH-CAM single point, with a search for lower states, in our DFT code, 2 runs (84 atoms): 269 to 335 s each on 8 vCPUs (AMD EPYC, Intel Xeon).", "DD-RSH-CAM relaxation, with a search for lower states, in our DFT code, 8 runs (84 atoms): 305 to 3,056 s each on 8 vCPUs (AMD EPYC, Intel Xeon).", "DD-RSH-CAM band edges of the host in our DFT code (14 atoms): 18 s on 16 vCPUs (AMD EPYC).", "DD-RSH-CAM relaxation of the host's own cell in our DFT code (14 atoms): 108 s on 8 vCPUs (Intel Xeon).", "DD-RSH-CAM band edges of the host in our DFT code (14 atoms): 52 s on 8 vCPUs (AMD EPYC).", "r²SCAN single point, with a search for lower states, in our DFT code, 3 runs (84 atoms): 33 to 35 s each on 8 vCPUs (AMD EPYC).", "r²SCAN single point of a reference in our DFT code, 2 runs (1 to 2 atoms): 3 to 6 s each on 8 vCPUs (AMD EPYC)."]}